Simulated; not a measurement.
{"formula": "CeB6", "space_group": "Pm-3m", "property": "the elastic constants, and the bulk, shear and Young's moduli", "method": {"name": "small strains, starting from the crystal as relaxed in vdW-DF-cx", "program": "VASP 6.6.1", "run_in": "vdW-DF-cx", "as_run": ["VASP strained the relaxed crystal, in vdW-DF-cx."], "in_general": "The cell is strained slightly along each independent direction, its atoms are relaxed, and the elastic constants are read from the stresses, in the ground state's own method and magnetic order. The moduli are Hill's means for a dense polycrystal at 0 K. They say how a perfect crystal gives at first, and nothing of when it yields or breaks. Our DFT code, VASP or ABINIT gives the forces and stresses, and our own scripts fit the constants to them. Outside our DFT code they also relax the atoms, and they correct VASP's stress for its cutoff."}, "notes": ["VASP strained the relaxed crystal, in vdW-DF-cx."], "caution": "Some of these results are doubtful; see the notes after them.", "structure": {"cell": {"a": 4.108}, "sites": [["Ce", "1a", 0, 0, 0], ["B", "6f", 0.1979, 0.5, 0.5]], "relaxed_in": "vdW-DF-cx", "starting_structure": "a measured one from the Crystallography Open Database"}, "values": {"bulk_modulus_in_GPa": 174, "shear_modulus_in_GPa": 121, "Young's_modulus_in_GPa": 294}, "notes_on_the_results": {"notes": ["Elastic constants in GPa (atoms relaxed under strains of about 2%): C₁₁ = 488, C₁₂ = 17.2, C₄₄ = 74.3.", "A polycrystal, by Hill's mean: bulk modulus 174 GPa, shear modulus 121 GPa, Young's modulus 294 GPa, Poisson's ratio 0.22. The crystal is so anisotropic that the mean is only a rough guide, since Reuss's and Voigt's bounds put the shear modulus between 102 and 139 GPa."]}, "run_times": {"this_calculation": ["The learned potential PET-OMat, finite-difference Hessian to precondition DFT's relaxation, 3 runs (7 atoms): 9 to 12 s each on 4 vCPUs (AMD EPYC), summing to 31 s.", "VASP, vdW-DF-cx relaxation in a fixed cell for the elastic constants, 3 runs (7 atoms, 17×17×17 k-mesh, spin-polarised): from 1.9 min (2 steps) to 15 min (3 steps) on 16 vCPUs, summing to 26 min.", "Together these used 6.8 vCPU-hours."]}}